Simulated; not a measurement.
{"formula": "Cu2CoSn3S8", "space_group": "R-3m", "property": "Mössbauer parameters", "of": {"nucleus": "119Sn"}, "method": {"name": "r²SCAN", "program": "dft", "known_error": "In our tests its isomer shifts missed 27 measured ones by 0.12 mm/s on average, and its splittings were typically a quarter off, and too large for tin(II)."}, "notes": ["The parameters are for atoms at rest. Velocities are for the γ ray of 23.87 keV. The splitting has the sign of eQVzz, for the excited level's tabulated quadrupole moment Q of −132 mb (Stone, IAEA, INDC(NDS)-0833, 2021).", "The hyperfine field rests on the calculated magnetic order, leaves out its orbital and dipolar parts, and isn't given as a value. At Sb in Pd₂MnSb it was 15% too large (Phys. Rev. C 13, OSTI 7362589).", "The isomer shift is against CaSnO₃ or SnO₂, from the density at the nucleus by a straight line that is fitted to the measured shifts of 27 sites. How well it ranks similar crystals hasn't been tested.", "Spin–orbit coupling is left out, which can move the gradients at and beside Sn. In our tests it moved some heavy elements' by next to nothing, and Bi's in Bi₂Se₃ by over half.", "The gradients are those of the magnetic state, whose order, uneven filling of the orbitals or slight distortion can give a site a gradient or an asymmetry that the structure's symmetry forbids.", "Where the asymmetry is near 1, the signs and Vzz's axis say little.", "The remaining notes are on the crystal's structure and ground state.", "Without a U, r²SCAN can turn an insulating sulfide or selenide with moments into a metal, as r²SCAN did GaV₄S₈ in our tests, though most such metals had no gap in HSE06 either.", "r²SCAN can give a metal moments that are too large, or that the real one lacks, and can choose the wrong order."], "caution": "The crystal's structure or ground state is in some doubt; see the notes after the results.", "structure": {"cell": {"a": 7.297, "c": 17.676}, "sites": [["Cu", "6c", 0, 0, 0.3844], ["Co", "3a", 0, 0, 0], ["Sn", "9d", 0.5, 0, 0.5], ["S", "6c", 0, 0, 0.2519], ["S", "18h", 0.1548, 0.8452, 0.0791]], "relaxed_in": "r²SCAN", "starting_structure": "a calculated one from the Materials Project"}, "values": {"sites": {"Sn": {"isomer_shift_mm_per_s": 1.4, "quadrupole_splitting_mm_per_s": 0.36, "Vzz_1e21_V_per_m2": 3.78, "asymmetry": 1.0, "contact_hyperfine_field_T": null}}}, "ground_state": {"method": "r²SCAN", "program": "dft", "energy_above_hull_meV_per_atom": 2, "magnetic_order": "ferromagnetic"}, "notes_on_the_results": {"notes": ["At Sn the asymmetry is so near 1 that the quadrupole splitting and Vzz have no sign.", "At Sn the calculation gives a contact hyperfine field of −12.2 T, counted as positive along the crystal's net spin moment.", "By Löwdin's projections, Sn's valence shell holds 1.23 s and 1.96 p electrons, of which the p orbital along the axis of Vzz holds 0.67 electrons, and the two across it 0.65 each on average. These counts move charge from anions to cations, so they compare only between sites with like neighbours, and to about 0.03 electron. In our tests an imbalance of under 0.2 electron followed the gradient poorly. In a few test crystals an s electron was worth about +3.6 mm/s of shift, and a p electron −0.4.", "The remaining notes are on the crystal's structure and ground state.", "The Co ions lie on a symmetry axis and, by a rough count from the net moment, may have their d level partly filled. Uniform strains that split it led to no clearly lower state, but no run started from a Jahn–Teller distortion that alternates from ion to ion. So r²SCAN could have missed a gap that needs such a distortion, or an order of the orbitals or charges."]}, "run_times": {"this_property": ["r²SCAN single point with electric field gradients, 2 runs (14 atoms, spin-polarised): 32 s (7×7×7 k-mesh) and 49 s (9×9×9 k-mesh) on 16 vCPUs (AMD EPYC).", "r²SCAN single point (14 atoms, 400 k-points, spin-polarised): 35 s on 16 vCPUs (AMD EPYC).", "Together these used 31 vCPU-minutes."]}}